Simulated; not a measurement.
{"formula": "PbTiO3", "space_group": "P4mm", "property": "a dopant's or impurity's charge states, levels and formation energy", "of": {"defect": "Pd on Ti's site"}, "series": ["Guests on Ti's site in PbTiO3 (P4mm)", "Pd on Ti's site in different crystals"], "results": {"r²SCAN": {"method": {"name": "r²SCAN supercell at one k-point, searched from several starting structures in PBEsol, corrected for its size, and set against HSE06's band edges, with the energies of the states that are stable or nearly so from a larger supercell of 115 atoms", "program": "VASP 6.6.1 for the supercells and the alignment of the band edges, and our DFT code for the host's permittivities, gap in HSE06 and competing phases, with our own scripts for the search, the relaxations and the size correction", "known_error": "As it's run here, against 33 measured levels of 4d and 5d metals on a site (21 in Si or Ge), this method was 0.18 eV off on average, or 14% of the gap (35% at worst), and mostly too high, where guessing mid-gap is 26% off. Any that it didn't find in the gap (5) count as at its edge. That passed our mark. The tests of the method as it's run here weren't blind: the calculation, and our rules for which values count, were refined after results on those cases had been seen, though nothing was fitted to them. Formation energies were checked only for 8 interstitial 3d metals in Si, and were 0.43 eV (16%) from measured ones on average, and mostly too low.", "formation_energies": "They are VASP's, all raised by 0.10 eV, which is our DFT code's difference from it on single points at a charge of −2, each with its own elements. That is because VASP's PAW files here are lighter. At a charge of −4 the shifted energy still lies about 0.12 eV above our DFT code's."}, "values": {"host_band_gap_in_HSE06_eV": 3.06, "stable_charges": [0, -1, -2, -4], "further_charges_may_be_stable": true, "transition_levels": [{"charges": "0/-1", "above_valence_band_eV": 1.07, "below_conduction_band_eV": 1.99}, {"charges": "-1/-2", "above_valence_band_eV": 1.35, "below_conduction_band_eV": 1.7}, {"charges": "-2/-4", "above_valence_band_eV": 2.12, "below_conduction_band_eV": 0.94}], "formation_energy_with_fermi_level_at_valence_band_top_eV": {"0": 1.76, "-1": 2.83, "-2": 4.18, "-3": 6.32, "-4": 8.42}, "formation_energy_with_fermi_level_in_mid_gap_eV": 1.12, "growth_for_these_energies": {"favours_the_defect": "most", "chemical_potentials_from_elements_at_0_K_eV": {"Pd": -0.15, "Ti": -8.05}, "in_equilibrium_with": ["O₂ gas at 1000 K and 1 bar", "solid PbPd₆O₈ (structure by analogy)", "solid PbO from the Materials Project"]}, "unpaired_electrons": {"0": 0, "-1": 1, "-2": 0, "-4": 0}, "capture_of_a_carrier": {"charge_before": -1, "captures": "electron", "zero_phonon_line_eV": 1.7, "relaxation_energy_eV": 1.09, "mean_phonon_energy_meV": 50, "huang_rhys_factor": 21.8, "classical_barrier_to_nonradiative_capture_eV": 0.09, "emission_peak_if_radiative_eV": null, "emission_width_at_300_K_eV": null}}, "bader_charges": {"method": "Bader's partition of r²SCAN's density in our DFT code, on VASP's structures and spins, in units of e. They are usually much smaller than formal charges.", "by_the_cell's_charge": {"+2": {"guest": 1.55, "atom_that_it_replaces": 2.28, "nearest_neighbours": [{"element": "O", "count": 6, "mean_charge": -1.08, "in_the_perfect_crystal": -1.24}]}, "0": {"guest": 1.53, "atom_that_it_replaces": 2.28, "nearest_neighbours": [{"element": "O", "count": 6, "mean_charge": -1.12, "in_the_perfect_crystal": -1.24}]}, "−1": {"guest": 1.28, "atom_that_it_replaces": 2.28, "nearest_neighbours": [{"element": "O", "count": 5, "mean_charge": -1.16, "in_the_perfect_crystal": -1.25}]}, "−2": {"guest": 0.98, "atom_that_it_replaces": 2.28, "nearest_neighbours": [{"element": "O", "count": 4, "mean_charge": -1.18, "in_the_perfect_crystal": -1.27}]}, "−4": {"guest": 0.2, "atom_that_it_replaces": 2.28, "nearest_neighbours": [{"element": "O", "count": 2, "mean_charge": -1.21, "in_the_perfect_crystal": -1.22}]}}}, "second_code": {"method": "Our DFT code repeated the stable states in r²SCAN as single points on VASP's structures and spins, with its own PAW files and its own energies of the elements. It then searched each for a lower electronic state, with the spin free and the atoms held. The structures, the band edges, any change in a larger supercell and any hydrogen-like estimate are taken from the first calculation, so those aren't checked.", "levels_above_valence_band": {"(0/−1)": {"VASP_eV": 1.07, "dft_eV": 1.05, "difference_as_percent_of_the_gap": -0.4}, "(−1/−2)": {"VASP_eV": 1.35, "dft_eV": 1.35, "difference_as_percent_of_the_gap": -0.1}, "(−2/−4)": {"VASP_eV": 2.12, "dft_eV": 2.06, "difference_as_percent_of_the_gap": -2.0}}, "formation_energy_from_the_elements_in_mid_gap": {"VASP_eV": 8.92, "dft_eV": 9.02, "difference_as_percent": 1.1}, "search_by_charge": {"+2": "It found no state more than 0.05 eV lower.", "0": "It found no state more than 0.05 eV lower.", "−1": "It found no state more than 0.05 eV lower.", "−2": "It found no state more than 0.05 eV lower.", "−4": "It found no state more than 0.05 eV lower."}}, "g0w0": {"method": "Our DFT code ran G₀W₀ from r²SCAN, without spin–orbit coupling, on the host's own cell, with a k-mesh of 4×4×3, and on the defect's closed shells, with the supercell's 60 sites and one k-point. A closed shell's quasiparticle gives the level with the atoms held, and our own code corrects that for the cell's size, taking its charge as a point. VASP's energy of the relaxation that follows is added where an electron leaves, and subtracted where one arrives. A level that takes several electrons at once is the mean of its steps. These levels weren't converged in the cell's size or checked against measurements, and a d or f level can depend strongly on the functional from which G₀W₀ starts.", "host's_gap_eV": 3.33, "levels": {"(0/−1)": {"r²SCAN's_level_as_percent_of_HSE06's_gap": 35, "G₀W₀'s_level_above_its_valence_band_eV": 1.32, "as_percent_of_its_gap": 40, "steps": [{"from_charge": 0, "to_charge": -1, "G₀W₀'s_level_with_the_atoms_held_eV": 2.45, "r²SCAN's_relaxation_energy_eV": 1.15, "change_in_a_larger_supercell_eV": 0.02}]}, "(−1/−2)": {"r²SCAN's_level_as_percent_of_HSE06's_gap": 44, "G₀W₀'s_level_above_its_valence_band_eV": 1.55, "as_percent_of_its_gap": 46, "steps": [{"from_charge": -2, "to_charge": -1, "G₀W₀'s_level_with_the_atoms_held_eV": 0.59, "r²SCAN's_relaxation_energy_eV": 0.88, "change_in_a_larger_supercell_eV": 0.08}]}, "(−2/−4)": {"r²SCAN's_level_as_percent_of_HSE06's_gap": 69, "no_value_in_G₀W₀": "Some of the charge went to a band."}}}}, "HSE06": {"method": {"name": "HSE06 supercell at one k-point, with the atoms relaxed from where r²SCAN left them after a search in PBEsol, and corrected for its size, with r²SCAN's changes of energy in a larger supercell of 115 atoms", "program": "Our DFT code, after the semilocal runs in VASP 6.6.1, with our own scripts for the search, the relaxations and the size correction", "known_error": "As it's run here, against 33 measured levels of 4d and 5d metals on a site (21 in Si or Ge), this method was 0.12 eV off on average, or 10% of the gap (32% at worst), and mostly too high, where guessing mid-gap is 26% off. Any that it didn't find in the gap (6) count as at its edge. That passed our mark. The tests of the method as it's run here weren't blind: the calculation, and our rules for which values count, were refined after results on those cases had been seen, though nothing was fitted to them."}, "values": {"host_band_gap_eV": 3.12, "stable_charges": [0, -1, -2, -3, -4], "further_charges_may_be_stable": true, "transition_levels": [{"charges": "0/-1", "above_valence_band_eV": 0.89, "below_conduction_band_eV": 2.22}, {"charges": "-1/-2", "above_valence_band_eV": 1.15, "below_conduction_band_eV": 1.96}, {"charges": "-2/-3", "above_valence_band_eV": 2.07, "below_conduction_band_eV": 1.05}, {"charges": "-3/-4", "above_valence_band_eV": 2.26, "below_conduction_band_eV": 0.86}], "capture_of_a_carrier": {"charge_before": -1, "captures": "electron", "zero_phonon_line_eV": 1.96, "relaxation_energy_eV": 1.26, "mean_phonon_energy_meV": 54, "huang_rhys_factor": 23.5, "classical_barrier_to_nonradiative_capture_eV": 0.1, "emission_peak_if_radiative_eV": 0.71, "emission_width_at_300_K_eV": 0.69}}}, "DD-RSH-CAM": {"method": {"name": "DD-RSH-CAM supercell at one k-point, with the atoms relaxed from where r²SCAN left them after a search in PBEsol, and corrected for its size, with r²SCAN's changes of energy in a larger supercell of 115 atoms", "program": "Our DFT code, after the semilocal runs in VASP 6.6.1, with our own scripts for the search, the relaxations and the size correction", "known_error": "As it's run here, against 31 measured levels of 4d and 5d metals on a site (21 in Si or Ge), this method was 0.17 eV off on average, or 13% of the gap (32% at worst), and mostly too high, where guessing mid-gap is 25% off. Any that it didn't find in the gap (6) count as at its edge. That passed our mark. It gave no value for 2 more. The tests of the method as it's run here weren't blind: the calculation, and our rules for which values count, were refined after results on those cases had been seen, though nothing was fitted to them."}, "values": {"host_band_gap_eV": 3.86, "stable_charges": [0, -1, -2, -3, -4], "further_charges_may_be_stable": true, "transition_levels": [{"charges": "0/-1", "above_valence_band_eV": 0.89, "below_conduction_band_eV": 2.97}, {"charges": "-1/-2", "above_valence_band_eV": 1.23, "below_conduction_band_eV": 2.63}, {"charges": "-2/-3", "above_valence_band_eV": 2.12, "below_conduction_band_eV": 1.74}, {"charges": "-3/-4", "above_valence_band_eV": 2.75, "below_conduction_band_eV": 1.11}], "capture_of_a_carrier": {"charge_before": -3, "captures": "hole", "zero_phonon_line_eV": 2.12, "relaxation_energy_eV": 1.26, "mean_phonon_energy_meV": null, "huang_rhys_factor": null, "classical_barrier_to_nonradiative_capture_eV": null, "emission_peak_if_radiative_eV": 0.86, "emission_width_at_300_K_eV": null}}}}, "agreement": "The functionals r²SCAN, HSE06 and DD-RSH-CAM agree that this defect can turn negative (an acceptor level), but not on its charges: in r²SCAN it is stable at a charge of 0, −1, −2 and −4; in HSE06 and DD-RSH-CAM at 0, −1, −2, −3 and −4. A level counts here however deep it is, and needn't dope the crystal. Further charges may be stable in each. Of the levels that can be compared, (0/−1) differs most: r²SCAN, HSE06 and DD-RSH-CAM put it 35%, 29% and 23% of the way up their gaps, and differ by 12% of the gap. These results aren't independent: the hybrids start from r²SCAN's structures and spins, or from each other's, and try no other charge, and r²SCAN takes HSE06's band edges.", "formation_energy_from_the_elements_in_mid_gap": {"about": "The guest comes from its element at 0 K, and any atom that it replaces returns to its own, so no compound limits their chemical potentials. The Fermi level is in the middle of HSE06's gap, and each method has its own lowest charge there. The elements have r²SCAN's structures and magnetic orders in each method, but for weak moments and moves worth under 0.05 eV, and any change that r²SCAN found in a larger supercell is added in each. Unless it's noted otherwise, the r²SCAN and rev-vdW-DF2 values are VASP's, shifted by our DFT code's difference from it on single points in r²SCAN. The HSE06 value comes from the same code and supercells as its levels, with no dispersion forces. The rev-vdW-DF2 value comes from single points in VASP on r²SCAN's structures and spins, at each charge within 0.5 eV of the lowest in r²SCAN. HSE06's and rev-vdW-DF2's formation energies haven't been checked against measurements. HSE06's value rests on elemental Pd and Ti, and a hybrid is poorly suited to a metal with partly filled d bands.", "r²SCAN": {"program": "VASP, shifted towards our DFT code", "charge": -2, "energy_eV": 9.02}, "HSE06": {"program": "our DFT code", "charge": -2, "energy_eV": 8.85, "by_charge_with_fermi_level_at_valence_band_top_eV": {"0": 9.92, "−1": 10.81, "−2": 11.96, "−3": 14.03, "−4": 16.29}}, "rev-vdW-DF2": {"program": "VASP, shifted towards our DFT code", "charge": -2, "energy_eV": 8.63}, "agreement": {"on_the_sign": "they agree", "spread_eV": 0.39, "spread_as_percent_of_the_mean_size": 4}}, "explaining_quantities": {"about": "These are for the first supercell, and the charges that came out stable, except those whose energy is only an estimate. Each functional relaxes from the last one's structure, and stops once it's predicted to gain under 8 meV more (16 in r²SCAN, after its first step), so distances may be a few hundredths of an Å off its own minimum, or still the last one's. One k-point can split bonds that should be equal, by as much as 6% for a soft centre in a narrow gap, and so a splitting of that size doesn't show a real distortion. A guest's move off its site may be false too. Orbitals are Kohn–Sham ones at the supercell's one k-point, which misses the band edges, and count from that functional's own valence-band top with no correction for the cell's charge, so they aren't transition levels. The nearest atoms needn't all be bonded.", "host_band_edges_on_r²SCAN's_structure_with_the_mean_potentials_aligned": {"r²SCAN": {"valence_band_top_eV": 0.0, "conduction_band_bottom_eV": 2.14}, "HSE06": {"valence_band_top_eV": -0.37, "conduction_band_bottom_eV": 2.69}}, "host_static_permittivity_in_r²SCAN_principal_values": [16.8, 52.2, 52.2], "r²SCAN": {"moments_and_shares": "within VASP's atomic spheres", "nearest_atoms_of_the_replaced_atom_Å": {"O": [1.76, 1.97, 1.97, 1.97, 1.97]}, "by_charge": {"+2": {"is_settled": false, "nearest_atoms_Å": {"O": [1.96, 1.96, 1.97, 2.02, 2.03, 2.2]}, "guest_off_its_site_Å": 0.4, "largest_move_of_a_host_atom_Å": 0.59, "the_cell's_moment_μB": 0, "highest_filled_orbital": {"eV": -0.48, "percent_on_the_guest": 9}, "lowest_empty_orbital": {"eV": 0.43, "percent_on_the_guest": 5}}, "0": {"nearest_atoms_Å": {"O": [1.95, 1.99, 1.99, 1.99, 1.99, 2.22]}, "guest_off_its_site_Å": 0.34, "largest_move_of_a_host_atom_Å": 0.17, "the_cell's_moment_μB": 0, "highest_filled_orbital": {"eV": -0.44, "percent_on_the_guest": 14}, "lowest_empty_orbital": {"eV": 1.28, "percent_on_the_guest": 48}}, "-1": {"no_atom_moved_in_this_functional": true, "nearest_atoms_Å": {"O": [2.0, 2.0, 2.0, 2.0, 2.21]}, "guest_off_its_site_Å": 0.21, "largest_move_of_a_host_atom_Å": 0.24, "the_cell's_moment_μB": 1, "moment_on_the_guest_μB": 0.55, "highest_filled_orbital": {"eV": 0.08, "percent_on_the_guest": 49}, "lowest_empty_orbital": {"eV": 1.36, "percent_on_the_guest": 56}}, "-2": {"nearest_atoms_Å": {"O": [2.01, 2.01, 2.02, 2.02, 2.63]}, "guest_off_its_site_Å": 0.23, "largest_move_of_a_host_atom_Å": 0.65, "the_cell's_moment_μB": 0, "highest_filled_orbital": {"eV": 0.51, "percent_on_the_guest": 68}, "lowest_empty_orbital": {"eV": 2.1, "percent_on_the_guest": 48}}, "-4": {"nearest_atoms_Å": {"O": [2.03, 2.05, 2.56, 2.58], "Pb": [2.73]}, "guest_off_its_site_Å": 1.05, "largest_move_of_a_host_atom_Å": 0.78, "the_cell's_moment_μB": 0, "highest_filled_orbital": {"eV": 1.31, "percent_on_the_guest": 53}, "lowest_empty_orbital": {"eV": 2.27, "percent_on_the_guest": 0}}}}, "HSE06": {"moments_and_shares": "Hirshfeld's and Voronoi's, in our DFT code", "nearest_atoms_of_the_replaced_atom_Å": {"O": [1.72, 1.98, 1.98, 1.98, 1.98]}, "by_charge": {"+1": {"is_settled": false, "nearest_atoms_Å": {"O": [1.89, 1.96, 1.97, 1.97, 1.98, 2.14]}, "guest_off_its_site_Å": 0.43, "largest_move_of_a_host_atom_Å": 0.31, "the_cell's_moment_μB": 1, "moment_on_the_guest_μB": 0.05, "highest_filled_orbital": {"eV": -0.52, "percent_on_the_guest": 2}, "lowest_empty_orbital": {"eV": 0.62, "percent_on_the_guest": 7}}, "0": {"nearest_atoms_Å": {"O": [1.93, 1.97, 1.98, 1.98, 1.98, 2.24]}, "guest_off_its_site_Å": 0.36, "largest_move_of_a_host_atom_Å": 0.16, "the_cell's_moment_μB": 0, "highest_filled_orbital": {"eV": -0.51, "percent_on_the_guest": 2}, "lowest_empty_orbital": {"eV": 2.23, "percent_on_the_guest": 41}}, "-1": {"nearest_atoms_Å": {"O": [2.01, 2.01, 2.01, 2.01, 2.18]}, "guest_off_its_site_Å": 0.19, "largest_move_of_a_host_atom_Å": 0.27, "the_cell's_moment_μB": 1, "moment_on_the_guest_μB": 0.55, "highest_filled_orbital": {"eV": -0.44, "percent_on_the_guest": 35}, "lowest_empty_orbital": {"eV": 2.19, "percent_on_the_guest": 49}}, "-2": {"nearest_atoms_Å": {"O": [2.01, 2.01, 2.02, 2.02, 2.66]}, "guest_off_its_site_Å": 0.25, "largest_move_of_a_host_atom_Å": 0.7, "the_cell's_moment_μB": 0, "highest_filled_orbital": {"eV": -0.06, "percent_on_the_guest": 54}, "lowest_empty_orbital": {"eV": 3.14, "percent_on_the_guest": 45}}, "-3": {"nearest_atoms_Å": {"O": [2.02, 2.03, 2.45, 2.52], "Pb": [2.89]}, "guest_off_its_site_Å": 1.0, "largest_move_of_a_host_atom_Å": 0.76, "the_cell's_moment_μB": 1, "moment_on_the_guest_μB": 0.66, "highest_filled_orbital": {"eV": 0.68, "percent_on_the_guest": 44}, "lowest_empty_orbital": {"eV": 2.76, "percent_on_the_guest": 48}}, "-4": {"nearest_atoms_Å": {"O": [2.0, 2.05, 2.6, 2.63], "Pb": [2.7]}, "guest_off_its_site_Å": 1.07, "largest_move_of_a_host_atom_Å": 0.8, "the_cell's_moment_μB": 0, "highest_filled_orbital": {"eV": 1.34, "percent_on_the_guest": 46}, "lowest_empty_orbital": {"eV": 3.24, "percent_on_the_guest": 0}}}}, "DD-RSH-CAM": {"moments_and_shares": "Hirshfeld's and Voronoi's, in our DFT code", "nearest_atoms_of_the_replaced_atom_Å": {"O": [1.71, 1.98, 1.98, 1.98, 1.98]}, "by_charge": {"+4": {"is_settled": false, "nearest_atoms_Å": {"O": [1.92, 1.95, 1.95, 2.01, 2.02, 2.26]}, "guest_off_its_site_Å": 0.43, "largest_move_of_a_host_atom_Å": 0.69, "the_cell's_moment_μB": 0, "highest_filled_orbital": {"eV": -0.68, "percent_on_the_guest": 1}, "lowest_empty_orbital": {"eV": 1.79, "percent_on_the_guest": 1}}, "+3": {"is_settled": false, "nearest_atoms_Å": {"O": [1.89, 1.95, 1.96, 1.99, 2.0, 2.05]}, "guest_off_its_site_Å": 0.53, "largest_move_of_a_host_atom_Å": 0.64, "the_cell's_moment_μB": 1, "moment_on_the_guest_μB": 0.01, "highest_filled_orbital": {"eV": -0.56, "percent_on_the_guest": 1}, "lowest_empty_orbital": {"eV": 2.03, "percent_on_the_guest": 0}}, "+1": {"is_settled": false, "nearest_atoms_Å": {"O": [1.87, 1.97, 1.97, 1.97, 1.98, 2.09]}, "guest_off_its_site_Å": 0.48, "largest_move_of_a_host_atom_Å": 0.32, "the_cell's_moment_μB": 1, "moment_on_the_guest_μB": 0.01, "highest_filled_orbital": {"eV": -0.51, "percent_on_the_guest": 1}, "lowest_empty_orbital": {"eV": 1.87, "percent_on_the_guest": 5}}, "0": {"nearest_atoms_Å": {"O": [1.9, 1.97, 1.98, 1.98, 1.98, 2.28]}, "guest_off_its_site_Å": 0.34, "largest_move_of_a_host_atom_Å": 0.16, "the_cell's_moment_μB": 0, "highest_filled_orbital": {"eV": -0.53, "percent_on_the_guest": 1}, "lowest_empty_orbital": {"eV": 2.86, "percent_on_the_guest": 41}}, "-1": {"nearest_atoms_Å": {"O": [2.01, 2.01, 2.01, 2.01, 2.18]}, "guest_off_its_site_Å": 0.18, "largest_move_of_a_host_atom_Å": 0.3, "the_cell's_moment_μB": 1, "moment_on_the_guest_μB": 0.56, "highest_filled_orbital": {"eV": -0.52, "percent_on_the_guest": 1}, "lowest_empty_orbital": {"eV": 2.86, "percent_on_the_guest": 48}}, "-2": {"nearest_atoms_Å": {"O": [2.02, 2.02, 2.02, 2.03, 2.68]}, "guest_off_its_site_Å": 0.25, "largest_move_of_a_host_atom_Å": 0.73, "the_cell's_moment_μB": 0, "highest_filled_orbital": {"eV": -0.51, "percent_on_the_guest": 47}, "lowest_empty_orbital": {"eV": 3.87, "percent_on_the_guest": 46}}, "-3": {"nearest_atoms_Å": {"O": [2.02, 2.04, 2.47, 2.55], "Pb": [2.92]}, "guest_off_its_site_Å": 1.0, "largest_move_of_a_host_atom_Å": 0.78, "the_cell's_moment_μB": 1, "moment_on_the_guest_μB": 0.73, "highest_filled_orbital": {"eV": 0.38, "percent_on_the_guest": 40}, "lowest_empty_orbital": {"eV": 3.6, "percent_on_the_guest": 45}}, "-4": {"nearest_atoms_Å": {"O": [2.0, 2.05, 2.65, 2.68], "Pb": [2.7]}, "guest_off_its_site_Å": 1.1, "largest_move_of_a_host_atom_Å": 0.83, "the_cell's_moment_μB": 0, "highest_filled_orbital": {"eV": 1.4, "percent_on_the_guest": 48}, "lowest_empty_orbital": {"eV": 3.97, "percent_on_the_guest": 0}}}}}, "structure": {"host": {"relaxed_in": "r²SCAN", "relaxed_by": "our DFT code", "cell": {"a": 3.842, "c": 4.483}, "sites": [["Pb", "1a", 0, 0, 0], ["Ti", "1b", 0.5, 0.5, 0.4515], ["O", "1b", 0.5, 0.5, 0.8398], ["O", "2c", 0.5, 0, 0.3487]], "starting_structure": "a measured one from the Crystallography Open Database"}, "defect_in_r²SCAN": {"supercell_vectors_Å": [[7.685, -3.842, 4.483], [3.842, 7.685, -4.483], [-3.842, 7.685, 4.483]], "the_16_nearest_atoms_from_the_guest_by_charge_Å": {"+2, not settled": [["O", -0.06, 1.93, -0.34], ["O", 0.31, 0.31, 1.91], ["O", 1.93, -0.07, -0.36], ["O", 0.0, -2.02, -0.07], ["O", -2.03, 0.01, -0.05], ["O", -0.14, -0.14, -2.19], ["Pb", -2.09, 1.87, -1.65], ["Pb", 1.91, -2.06, -1.69], ["Pb", -2.03, -2.01, -1.62], ["Pb", 1.92, 1.91, -1.88], ["Ti", -0.01, 3.75, 0.28], ["Ti", 3.75, -0.01, 0.31], ["Pb", -1.9, 1.78, 2.73], ["Pb", 1.78, -1.95, 2.78], ["Pb", 1.84, 1.82, 2.96], ["Ti", -0.04, -3.92, 0.35]], "0": [["O", 0.02, 0.01, 1.95], ["O", 1.98, -0.01, -0.17], ["O", 0.0, 1.98, -0.16], ["O", -1.99, 0.0, -0.14], ["O", -0.01, -1.99, -0.15], ["O", -0.01, -0.02, -2.22], ["Pb", -1.97, -1.97, -1.68], ["Pb", 1.96, 1.98, -1.72], ["Pb", -1.99, 1.98, -1.7], ["Pb", 1.97, -1.99, -1.71], ["Pb", 1.85, -1.85, 2.7], ["Pb", -1.86, 1.84, 2.71], ["Pb", -1.87, -1.85, 2.7], ["Pb", 1.87, 1.87, 2.74], ["Ti", 3.85, 0.0, 0.33], ["Ti", 0.02, 3.87, 0.31]], "-1": [["O", -1.98, 0.0, -0.24], ["O", 1.99, -0.01, -0.22], ["O", -0.01, -1.99, -0.23], ["O", 0.0, 1.99, -0.22], ["O", -0.01, 0.0, 2.21], ["O", 0.0, -0.01, -2.57], ["Pb", 1.92, 1.95, -1.81], ["Pb", 1.92, -1.94, -1.81], ["Pb", -1.93, 1.94, -1.81], ["Pb", -1.93, -1.94, -1.82], ["Pb", -1.81, -1.81, 2.6], ["Pb", -1.83, 1.83, 2.6], ["Pb", 1.84, -1.82, 2.6], ["Pb", 1.84, 1.84, 2.6], ["Ti", 3.86, 0.0, 0.21], ["Ti", -3.86, 0.02, 0.19]], "-2": [["O", -1.99, 0.0, -0.25], ["O", 2.0, 0.0, -0.17], ["O", 0.0, -2.0, -0.22], ["O", 0.01, 2.01, -0.22], ["O", -0.02, -0.02, 2.63], ["O", 0.03, -0.01, -2.72], ["Pb", 1.89, -1.92, -1.8], ["Pb", -1.89, 1.91, -1.82], ["Pb", 1.9, 1.93, -1.8], ["Pb", -1.91, -1.93, -1.84], ["Pb", 1.81, 1.8, 2.64], ["Pb", -1.79, -1.8, 2.65], ["Pb", -1.82, 1.82, 2.66], ["Pb", 1.83, -1.83, 2.68], ["Ti", -3.83, 0.01, 0.2], ["Ti", 3.85, -0.01, 0.22]], "-4": [["O", 1.18, -0.01, 1.65], ["O", -1.39, 0.01, -1.51], ["O", 0.68, -2.07, -1.33], ["O", 0.71, 2.11, -1.3], ["Pb", -1.14, -1.88, 1.61], ["Pb", -1.14, 1.89, 1.62], ["O", 2.81, 0.02, -1.22], ["Ti", -3.15, 0.02, -0.79], ["O", -3.2, -0.02, 1.01], ["O", -1.2, -0.02, 3.25], ["Pb", -1.11, 1.92, -2.76], ["Pb", -1.13, -1.88, -2.8], ["Pb", 2.58, -1.89, 1.61], ["Pb", 2.61, 1.83, 1.64], ["O", 0.77, 0.05, -3.57], ["Ti", 0.78, 0.01, 3.68]]}}}, "notes": {"on all the methods": ["Charges from +4 to −4 were calculated, in a supercell of 60 atoms whose images lie 9.7 Å apart. There, at one mean-value k-point, away from Γ, VASP relaxed 102 defect structures with PBEsol, and then, with r²SCAN, the best at each charge that the defect held. A relaxation stops, often at its first step in the second functional, once it is predicted to gain under 4 meV more in the first or 8 meV in the second (16 after its first step), and that gain is counted. One that runs out of steps may have up to 50 meV left. The size correction (after Kumagai and Oba) uses a static permittivity of 17 to 52 by axis. Of the structures in PBEsol, 44 began from random distortions, at charges of +2, +1, 0, −1, −2, −3 and −4. Where PBEsol left other forms near the best there, the lowest few were relaxed in r²SCAN too. Last, 13 in PBEsol began from the best structure of a nearby charge. That stage found no clearly lower state that is counted.", "Only the nearest neighbours are listed, so longer bonds may be left out.", "Every value leaves out spin–orbit coupling, which in r²SCAN narrows the host's gap by 0.02 eV (1%).", "The host was relaxed with its symmetry kept. On a coarser k-mesh that both codes took, VASP's gap with the supercell's PAW files differs from our DFT code's in HSE06 by −0.065 eV (−2.1%), and in DD-RSH-CAM by −0.062 eV (−1.7%). The conduction-band bottom is set by our DFT code's gap, so depths below it from VASP's cells would change by as much against VASP's own.", "DD-RSH-CAM's share of exact exchange comes from the electronic permittivity in r²SCAN, and wasn't made self-consistent. Fitted to the screening in the random-phase approximation on r²SCAN's bands, its inverse range is 1.40 Å⁻¹.", "The search can still miss a lower structure. In 91 settled defects of a random sample, twelve further random starting structures at each charge that they held lowered the least energy at some Fermi level by over 0.1 eV in 11, in r²SCAN's first supercell. The median of those falls was 0.4 eV (17% of the gap), and the largest 1.9 eV. Counting unstable charges too, 27 of 424 states fell by over 0.1 eV. This record's values include no such further random structures.", "To scale any error here, 0.1 eV is 3.3% of this crystal's gap in HSE06. The tests and other runs of ours that the methods' notes cite mostly used earlier builds of the programs."], "on r²SCAN": ["Aligned by the mean electrostatic potential, HSE06's valence-band top lies 0.37 eV below r²SCAN's, and its conduction-band bottom 0.55 eV above r²SCAN's, whose gap is 2.14 eV with the supercell's settings. Unless it is said below, a deep level stays put while those edges move, so its depth changes by that edge's shift.", "With r²SCAN, VASP also relaxed the states that are stable or nearly so in a larger supercell, of 115 atoms whose images lie 12.2 Å apart, and corrected them likewise. That changed their energies by +0.03 eV at +2, −0.14 eV at +1, +0.04 eV at 0, +0.05 eV at −1, +0.13 eV at −2, +0.05 eV at −3 and −0.02 eV at −4. The results include those changes, while the structures and the relaxation that follows a capture are the first cell's. Any other charge takes the change of the nearest one that was repeated. Counting from the valence-band top, the first cell alone gave (+2/0) at 0.04 eV; (0/−1) at 1.05 eV; (−1/−2) at 1.27 eV; (−2/−4) at 2.20 eV. Not all of that is settled. A still larger cell might move the formation energy by up to as much again, either way.", "The level (−2/−4) takes more than one electron at once, but there the charge −3 lies 0.02 eV higher, so near that a negative U isn't shown.", "At a charge of −2, it has 4 O at 2.01 Å, where Ti had 5 O at 1.74 to 1.98 Å (of which 1 O is now 2.63 Å away). At a charge of −1, with one unpaired electron and 81% of the atoms' spin on one Pd and one O, it has 5 O at 2.00 to 2.21 Å, where Ti had 5 O at 1.74 to 1.98 Å. At a charge of 0, it has 6 O at 1.95 to 2.22 Å, where Ti had 5 O at 1.74 to 1.98 Å, and lies 0.3 Å off the site. At a charge of −4, it has 2 O at 2.04 Å, where Ti had 5 O at 1.74 to 1.98 Å (of which 3 O are now 2.56 to 3.07 Å away), and lies 1.1 Å off the site, and one O atom has moved 0.8 Å away from the defect's site. At a charge of +2, it has 6 O at 1.96 to 2.20 Å, where Ti had 5 O at 1.74 to 1.98 Å, and lies 0.4 Å off the site.", "At a charge of −1 the defect can capture an electron from the conduction-band bottom, which frees 1.70 eV. The atoms then move, by 3.2 amu^½ Å in mass-weighted distance, and give 1.09 eV to phonons, so the emission peaks at 0.61 eV. Of that relaxation, 0.33 eV is the correction for the cell's size, mostly for the ions' polarisation beyond it. The motion and its forces are only those within the cell. By the forces that set off that motion, the phonons' mean energy is 50 meV, and so the Huang–Rhys factor is 22. That makes the band 0.55 eV wide at half its height in the cold, and 0.63 eV at 300 K. The two states' parabolas cross 0.09 eV up, which is the classical barrier to capture without light. Any error in HSE06's gap passes into these energies. Stiff modes rule the phonons' mean energy, so the Huang–Rhys factor is a lower bound. This isn't the light of a transition within Pd's own d or f shells, which wasn't calculated. By these energies so much of what the capture frees goes to phonons that it would hardly give light, so its peak and width are only for information. In our tests of an earlier version of this method in GaN, emission peaks were 0.15 to 0.9 eV too low, or 4 to 26% of its gap.", "Where Pd has a partly filled d or f shell, its levels are less sure, since r²SCAN misplaces such a shell.", "The charge +1 misses being stable by 0.25 eV. But its hole is taken to move with the valence-band top from r²SCAN to HSE06, which adds 0.37 eV, while those at +2 aren't, in much the same structure. So it may be stable, and its energy and levels aren't settled. Whether a charge more positive than 0 is stable isn't known, since that turns on an energy that this method can't give.", "These numbers aren't settled, and are only for information. With the Fermi level at the valence-band top, the formation energy came out at 2.83 eV at a charge of +4, 2.24 eV at +3, 1.67 eV at +2 and 1.96 eV at +1. Counted from the valence-band top, the runs put the level (+2/0) at 0.05 eV.", "O₂ is taken as no richer than at 1000 K and 1 bar, and all else is at 0 K. With the Fermi level less than 0.97 eV below the conduction-band bottom its energy is below zero, so it would form until it had pushed the Fermi level back.", "In such a compound of Pb and Ti, HSE06's gap may be too wide as well as too narrow, and the levels' depths err with it. The edges' error also passes into the formation energies of charged states, and of those with a shallow or localised carrier.", "The chemical potentials rest on energies at 0 K in r²SCAN, by our DFT code, of the elements, the host and any competing phases, each relaxed within its symmetry and searched for lower magnetic states in small cells. Those phases were picked from lists of known and predicted crystals by earlier calculations and learned potentials' estimates, so one may have been missed. Unmeasured cells that seem to be only the host with a little of the guest weren't counted.", "The potentials depend on a compound of which our lists have no measured structure. If it isn't really so stable, the defect would usually cost less."], "on HSE06": ["Our DFT code then relaxed the perfect cell and ten of the defect's structures in HSE06, on the same lattice. The perfect cell's atoms moved by up to 0.04 Å, which gained 0.22 eV, and the defect's structures were given the same moves beforehand. The valence-band top and the gap of 3.12 eV are HSE06's by our DFT code for the crystal's own cell, whose atoms were relaxed likewise, but on a k-mesh and with its symmetry kept. That widened the gap by 0.06 eV.", "A charge of +1 isn't counted, since its last carriers may belong to the host, and stay near the defect only in so small a cell. But it may be a real state of the defect.", "At each structure's end our DFT code searched for a lower electronic state, with the net spin free. The atoms were held in that search, so it can miss a state that is lower only once they have moved. For the states that count it found none more than 0.03 eV lower.", "With r²SCAN, VASP also relaxed the states that are stable or nearly so in a larger supercell, of 115 atoms whose images lie 12.2 Å apart, and corrected them likewise. That changed their energies by +0.03 eV at +2, −0.14 eV at +1, +0.04 eV at 0, +0.05 eV at −1, +0.13 eV at −2, +0.05 eV at −3 and −0.02 eV at −4. HSE06 wasn't run in that cell, and its energies at those charges are given the same changes. Any other charge takes the change of the nearest one that was repeated.", "As the Fermi level rises through the gap, the defect's charge seems to go from +1 to 0, then −1, then −2, then −3, then −4. (+1/0) isn't settled, and came out 0.06 eV above the valence-band top and 3.05 eV below the conduction-band bottom. (0/−1) lies 0.89 eV above the valence-band top and 2.22 eV below the conduction-band bottom. (−1/−2) lies 1.15 eV above the valence-band top and 1.96 eV below the conduction-band bottom. (−2/−3) lies 2.07 eV above the valence-band top and 1.05 eV below the conduction-band bottom. (−3/−4) lies 2.26 eV above the valence-band top and 0.86 eV below the conduction-band bottom.", "Counting from the valence-band top, the study from r²SCAN's energies, in HSE06's gap of 3.06 eV on r²SCAN's structure, has (+2/0) at 0.05 eV; (0/−1) at 1.07 eV; (−1/−2) at 1.36 eV; (−2/−4) at 2.12 eV. Not all of that study's levels are settled.", "At a charge of −2, it has 4 O at 2.02 Å, where Ti had 5 O at 1.70 to 1.98 Å (of which 1 O is now 2.66 Å away), and one O atom has moved 0.7 Å away from the defect's site. At a charge of −1, with one unpaired electron and 82% of the atoms' spin on one Pd and one O, it has 5 O at 2.01 to 2.18 Å, where Ti had 5 O at 1.70 to 1.98 Å. At a charge of −3, with one unpaired electron and 66% of the atoms' spin on one Pd, it has 3 O at 2.02 to 2.45 Å, where Ti had 5 O at 1.70 to 1.98 Å (of which 2 O are now 2.52 to 3.06 Å away), and lies 1.0 Å off the site, and one O atom has moved 0.8 Å away from the defect's site. At a charge of 0, it has 6 O at 1.93 to 2.24 Å, where Ti had 5 O at 1.70 to 1.98 Å, and lies 0.4 Å off the site. At a charge of −4, it has 2 O at 2.00 to 2.05 Å, where Ti had 5 O at 1.70 to 1.98 Å (of which 3 O are now 2.60 to 3.12 Å away), and lies 1.1 Å off the site, and one O atom has moved 0.8 Å away from the defect's site.", "At a charge of +2 it can rearrange, but the best such structure that was found misses being stable by 0.10 eV where it comes nearest: it has 6 O at 1.95 to 2.25 Å, where Ti had 5 O at 1.70 to 1.98 Å, and lies 0.4 Å off the site.", "The defect's own relaxation in HSE06 gained 0.79 eV at +4, 0.29 eV at +3, 0.07 eV at +2, 0.05 eV at +1, 0.01 eV at 0, 0.01 eV at −1, 0.03 eV at −2, 0.06 eV at −3 and 0.06 eV at −4.", "At a charge of −1 the defect can capture an electron from the conduction-band bottom, which frees 1.96 eV. The atoms then move, by 3.7 amu^½ Å in mass-weighted distance, and give 1.26 eV to phonons, so the emission peaks at 0.71 eV. Of that relaxation, 0.33 eV is the correction for the cell's size, mostly for the ions' polarisation beyond it. The motion and its forces are only those within the cell. By the forces that set off that motion, the phonons' mean energy is 54 meV, and so the Huang–Rhys factor is 24. That makes the band 0.61 eV wide at half its height in the cold, and 0.69 eV at 300 K. The two states' parabolas cross 0.10 eV up, which is the classical barrier to capture without light. Any error in HSE06's gap passes into these energies. Stiff modes rule the phonons' mean energy, so the Huang–Rhys factor is a lower bound. This isn't the light of a transition within Pd's own d or f shells, which wasn't calculated. This hybrid's light, as it's calculated here, wasn't checked against measurement.", "Where Pd has a partly filled d or f shell, its levels are less sure, since its starting structures and spins come from semilocal functionals, and a hybrid too can misplace such a shell.", "The charge −3 is stable by only 0.09 eV, which is within this method's error, so it may not be stable at all. In such a compound of Pb and Ti, HSE06's gap may be too wide as well as too narrow, and the levels' depths err with it.", "The search can miss holes that are trapped on separate anions, and the hybrid was given a further start for them only where its notes say so, on one choice of atoms. So a state with several holes may lie lower than any here, by some tenths of an eV or more, which would move or add levels on the valence band's side."], "on DD-RSH-CAM": ["Our DFT code then relaxed the perfect cell and eleven of the defect's structures in DD-RSH-CAM, on the same lattice. The perfect cell's atoms moved by up to 0.05 Å, which gained 0.43 eV, and the defect's structures were given the same moves beforehand. The valence-band top and the gap of 3.86 eV are DD-RSH-CAM's by our DFT code for the crystal's own cell, whose atoms were relaxed likewise, but on a k-mesh and with its symmetry kept. That widened the gap by 0.10 eV. DD-RSH-CAM's share of exact exchange falls from 100% at short range to 17% at long range, which is the inverse of the crystal's electronic permittivity, and is half way between at 0.3 Å. Where a band edge is made of d levels whose shell isn't full, DD-RSH-CAM's gap can be far too wide: by 1 to 3 eV in the monoxides from MnO to NiO (Liu et al., 2020, J. Phys.: Condens. Matter 32, 015502). In our tests it is 0.7 eV too wide in TiO₂, whose shell is empty, and in LiCoO₂, whose cobalt has no moment, it is 6.5 eV where HSE06 gives 4.2.", "A charge of +1, +3 or +4 isn't counted, since its last carriers may belong to the host, and stay near the defect only in so small a cell. But it may be a real state of the defect.", "At each structure's end our DFT code searched for a lower electronic state, with the net spin free. The atoms were held in that search, so it can miss a state that is lower only once they have moved. For the states that count it found none more than 0.03 eV lower.", "With r²SCAN, VASP also relaxed the states that are stable or nearly so in a larger supercell, of 115 atoms whose images lie 12.2 Å apart, and corrected them likewise. That changed their energies by +0.03 eV at +2, −0.14 eV at +1, +0.04 eV at 0, +0.05 eV at −1, +0.13 eV at −2, +0.05 eV at −3 and −0.02 eV at −4. DD-RSH-CAM wasn't run in that cell, and its energies at those charges are given the same changes. Any other charge takes the change of the nearest one that was repeated.", "As the Fermi level rises through the gap, the defect's charge seems to go from +4 to +3, then +1, then 0, then −1, then −2, then −3, then −4. (+4/+3) isn't settled, and came out 0.03 eV above the valence-band top and 3.83 eV below the conduction-band bottom. (+3/+1) isn't settled, and came out 0.08 eV above the valence-band top and 3.78 eV below the conduction-band bottom. It takes more than one electron at once (negative U), and there the charge +2 lies 0.19 eV higher. (+1/0) isn't settled, and came out 0.55 eV above the valence-band top and 3.31 eV below the conduction-band bottom. (0/−1) lies 0.89 eV above the valence-band top and 2.97 eV below the conduction-band bottom. (−1/−2) lies 1.23 eV above the valence-band top and 2.63 eV below the conduction-band bottom. (−2/−3) lies 2.12 eV above the valence-band top and 1.74 eV below the conduction-band bottom. (−3/−4) lies 2.75 eV above the valence-band top and 1.11 eV below the conduction-band bottom.", "Counting from the valence-band top, the study from r²SCAN's energies, in HSE06's gap of 3.1 eV, has (+2/0) at 0.05 eV; (0/−1) at 1.07 eV; (−1/−2) at 1.36 eV; (−2/−4) at 2.12 eV. That puts (+2/0) 3.01 eV, (0/−1) 1.99 eV, (−1/−2) 1.70 eV and (−2/−4) 0.94 eV below HSE06's conduction-band bottom. Not all of that study's levels are settled.", "At a charge of −2, it has 4 O at 2.02 Å, where Ti had 5 O at 1.69 to 1.98 Å (of which 1 O is now 2.68 Å away), and lies 0.3 Å off the site, and one O atom has moved 0.7 Å away from the defect's site. At a charge of −1, with one unpaired electron and 84% of the atoms' spin on one Pd and one O, it has 5 O at 2.01 to 2.18 Å, where Ti had 5 O at 1.69 to 1.98 Å. At a charge of −3, with one unpaired electron and 73% of the atoms' spin on one Pd, it has 2 O at 2.03 Å, where Ti had 5 O at 1.69 to 1.98 Å (of which 3 O are now 2.47 to 3.07 Å away), and lies 1.0 Å off the site, and one O atom has moved 0.8 Å away from the defect's site. At a charge of 0, it has 6 O at 1.90 to 2.28 Å, where Ti had 5 O at 1.69 to 1.98 Å, and lies 0.3 Å off the site. At a charge of −4, it has 2 O at 2.00 to 2.05 Å, where Ti had 5 O at 1.69 to 1.98 Å (of which 3 O are now 2.65 to 3.18 Å away), and lies 1.1 Å off the site, and one O atom has moved 0.8 Å away from the defect's site.", "At a charge of +2 it can rearrange, but the best such structure that was found misses being stable by 0.19 eV where it comes nearest: it has 6 O at 1.93 to 2.30 Å, where Ti had 5 O at 1.69 to 1.98 Å, and lies 0.4 Å off the site.", "The defect's own relaxation in DD-RSH-CAM gained 1.03 eV at +4, 0.59 eV at +3, 0.12 eV at +2, 0.17 eV at +1, 0.02 eV at 0, 0.02 eV at −1, 0.08 eV at −2, 0.17 eV at −3 and 0.16 eV at −4.", "At a charge of −3 the defect can capture a hole from the valence-band top, which frees 2.12 eV. The atoms then move, by 13.6 amu^½ Å in mass-weighted distance, and give 1.26 eV to phonons, so the emission peaks at 0.86 eV. Of that relaxation, 0.33 eV is the correction for the cell's size, mostly for the ions' polarisation beyond it. The motion and its forces are only those within the cell. Any error in DD-RSH-CAM's gap passes into these energies. So this capture's relaxation probably includes a step from one well to another, which one pair of parabolas doesn't describe, and no phonon energy, Huang–Rhys factor, barrier or width is given. This isn't the light of a transition within Pd's own d or f shells, which wasn't calculated. This hybrid's light, as it's calculated here, wasn't checked against measurement.", "Where Pd has a partly filled d or f shell, its levels are less sure, since its starting structures and spins come from semilocal functionals, and a hybrid too can misplace such a shell. That near the valence-band top, and at so high a charge, (+4/+3) and (+3/+1) may not lie in the gap at all, given the error of the correction for the cell's size.", "The search can miss holes that are trapped on separate anions, and the hybrid was given a further start for them only where its notes say so, on one choice of atoms. So a state with several holes may lie lower than any here, by some tenths of an eV or more, which would move or add levels on the valence band's side."]}, "run_times": ["HSE06 single point, with a search for lower states, in our DFT code, 2 runs (60 atoms): 118 to 396 s each on 8 vCPUs (AMD EPYC).", "HSE06 relaxation, with a search for lower states, in our DFT code, 12 runs (60 atoms): 192 to 6,542 s each on 8 vCPUs (AMD EPYC, Intel Xeon).", "HSE06 band edges of the host in our DFT code (5 atoms): 8 s on 16 vCPUs (AMD EPYC).", "HSE06 relaxation of the host's own cell in our DFT code (5 atoms): 46 s on 8 vCPUs (Intel Xeon).", "HSE06 band edges of the host in our DFT code (5 atoms): 23 s on 8 vCPUs (Intel Xeon).", "DD-RSH-CAM single point, with a search for lower states, in our DFT code, 2 runs (60 atoms): 225 to 433 s each on 8 vCPUs (AMD EPYC).", "DD-RSH-CAM relaxation, with a search for lower states, in our DFT code, 13 runs (60 atoms): 430 to 5,807 s each on 8 vCPUs (AMD EPYC, Intel Xeon).", "DD-RSH-CAM band edges of the host in our DFT code (5 atoms): 13 s on 16 vCPUs (AMD EPYC).", "DD-RSH-CAM relaxation of the host's own cell in our DFT code (5 atoms): 74 s on 8 vCPUs (Intel Xeon).", "DD-RSH-CAM band edges of the host in our DFT code (5 atoms): 29 s on 8 vCPUs (AMD EPYC).", "HSE06 single point of a reference in our DFT code, 2 runs (1 to 2 atoms): 21 to 37 s each on 8 vCPUs (AMD EPYC).", "r²SCAN single point, with a search for lower states, in our DFT code, 6 runs (60 atoms): 57 to 233 s each on 8 vCPUs (AMD EPYC, Intel Xeon).", "r²SCAN single point of a reference in our DFT code, 2 runs (1 to 2 atoms): 3 to 6 s each on 8 vCPUs (AMD EPYC).", "G₀W₀ of the host in our DFT code (5 atoms): 7 s on 16 vCPUs (AMD EPYC).", "G₀W₀ of a doped supercell in our DFT code, 3 runs (60 atoms): 45 to 65 s each on 16 vCPUs (AMD EPYC)."]}